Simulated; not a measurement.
{"formula": "MgHgSe2", "space_group": "P3m1", "property": "point defect", "of": {"defect": "interstitial Hg"}, "method": {"name": "r²SCAN+rVV10 supercell at one k-point, searched from several starting structures in PBEsol, corrected for its size, and set against HSE06's band edges", "program": "VASP 6.6.1, with our DFT code for the band edges and the permittivity, and pydefect 0.10.1 for the correction"}, "notes": ["Charges from +2 to 0 were calculated, in a supercell of 48 atoms whose images lie 11.0 Å apart. There, at one mean-value k-point, away from Γ, VASP relaxed eight defect structures with PBEsol, and then, with r²SCAN+rVV10, the best at each charge that the defect held. A relaxation stops, often at its first step in the second functional, once it is predicted to gain under 4 meV more in the first or 8 meV in the second, and that gain is counted. One that runs out of steps may have up to 50 meV left. The size correction (after Kumagai and Oba) uses a static permittivity of 10.8 to 13.1 by axis.", "Each charge's spin was chosen at a k-point that splits degenerate levels, and in PBEsol unless another came close there, so a higher one may be the true one. Only its likeliest places were calculated, so a lower one may have been missed. Only the nearest neighbours are listed, so longer bonds may be left out.", "The remaining notes are on the crystal's structure and ground state.", "Without spin–orbit coupling, a narrow gap in r²SCAN+rVV10 of a compound of Sb, Te, Hg or Tl can be too wide as well as too narrow."], "caution": "Some of these results are doubtful; see the notes after them.", "values": {"host_band_gap_eV": 1.15, "stable_charges": [2, 0], "further_charges_may_be_stable": true, "transition_levels": [{"charges": "+2/0", "above_valence_band_eV": 0.86, "below_conduction_band_eV": 0.29}], "formation_energy_with_fermi_level_at_valence_band_top_eV": {"+2": -0.23, "+1": 0.75, "0": 1.49}, "formation_energy_with_fermi_level_in_mid_gap_eV": 0.91, "growth_for_these_energies": {"favours_the_defect": "most", "chemical_potentials_from_elements_at_0_K_eV": {"Hg": 0.0}, "in_equilibrium_with": ["the phases into which the crystal would decompose, in its place", "elemental Hg"]}, "opposite_growth": {"chemical_potentials_from_elements_at_0_K_eV": {"Hg": -0.44}, "in_equilibrium_with": ["the phases into which the crystal would decompose, in its place", "solid HgSe from the Materials Project", "solid MgSe from the Materials Project", "solid MgSe₂ from the Materials Project"], "adds_to_formation_energy_eV": 0.44}, "capture_of_a_carrier": {"charge_before": 0, "captures": "hole", "zero_phonon_line_eV": 0.74, "relaxation_energy_eV": 0.36, "mean_phonon_energy_meV": 20, "huang_rhys_factor": 17.8, "classical_barrier_to_nonradiative_capture_eV": 0.1, "emission_peak_if_radiative_eV": 0.38, "emission_width_at_300_K_eV": 0.33}}, "structure": {"cell": {"a": 4.279, "c": 6.94}, "sites": [["Mg", "1a", 0, 0, 0], ["Hg", "1b", "1/3", "2/3", 0.4892], ["Se", "1a", 0, 0, 0.6283], ["Se", "1b", "1/3", "2/3", 0.106]], "relaxed_in": "r²SCAN+rVV10", "starting_structure": "a calculated one from the Open Quantum Materials Database"}, "ground_state": {"method": "r²SCAN+rVV10", "program": "our DFT code", "energy_above_hull_meV_per_atom": 38, "magnetic_order": "none"}, "notes_on_the_results": {"notes": ["Aligned by the mean electrostatic potential, HSE06's valence-band top lies 0.27 eV below r²SCAN+rVV10's, and its conduction-band bottom 0.22 eV above r²SCAN+rVV10's, whose gap is 0.66 eV with the supercell's settings. These values leave out spin–orbit coupling, which narrows the ground state's gap by 0.09 eV. Unless it is said below, a deep level stays put while those edges move, so its depth changes by that edge's shift.", "The level (+2/0) takes more than one electron at once (negative U), and there the charge +1 lies 0.12 eV higher.", "At a charge of +2, it has 3 Se at 2.62 Å and 2 Hg at 3.10 to 3.16 Å. At a charge of 0, it has 3 Mg at 2.81 Å, 6 Se at 2.96 to 3.37 Å and 3 Hg at 3.25 to 3.31 Å.", "These energies put the crystal 38 meV per atom above its competing phases of other formulas, so it is taken as level with them, which narrows the chemical potentials' range or fixes them.", "At a charge of 0 the defect can capture a hole from the valence-band top, which frees 0.74 eV. The atoms then move, by 5.5 amu^½ Å in mass-weighted distance, and give 0.36 eV to phonons, so the emission peaks at 0.38 eV. Of that relaxation, 0.09 eV is the correction for the cell's size, mostly for the ions' polarisation beyond it. The motion and its forces are only those within the cell. By the forces that set off that motion, the phonons' mean energy is 20 meV, and so the Huang–Rhys factor is 18. That makes the band 0.20 eV wide at half its height in the cold, and 0.33 eV at 300 K. The two states' parabolas cross 0.10 eV up, which is the classical barrier to capture without light. Any error in HSE06's gap passes into these energies. This capture is at the level (+1/0), 0.74 eV above the valence-band top and 0.41 eV below the conduction-band bottom. That isn't among the levels above, since the state at a charge of +1 misses being stable by 0.12 eV where it comes nearest. In that state, with one unpaired electron and 34% of the atoms' spin on one Hg, it has 6 Se at 2.81 to 3.33 Å, 3 Mg at 2.93 to 2.96 Å and 3 Hg at 3.31 to 3.36 Å. Stiff modes rule the phonons' mean energy, so the Huang–Rhys factor is a lower bound. In our tests in GaN, this method's emission peaks were 0.15 to 0.9 eV too low.", "No run was made at a negative charge, since the search stops where PBEsol shows no level of the defect's own for more electrons, so such a state isn't ruled out.", "With the Fermi level less than 0.12 eV above the valence-band top its energy is below zero, so it would form until it had pushed the Fermi level back.", "Another form of this crystal is 3 meV per atom lower, so this one may be unstable to a distortion that this supercell can't hold."], "on_the_method": {"known_error": "This sort of defect wasn't checked systematically, but donors' levels deeper than 0.1 eV were 0.4 eV from measured ones on average, and anion vacancies' 0.6 eV; formation energies were 0.5 eV off for Schottky and Frenkel pairs, nearly all in halides, and a like calculation of neutral oxygen vacancies was 0.8 eV off."}}, "run_times": {"this_property": ["Our DFT code, r²SCAN single point, 2 runs (4 atoms): 5 s (108 k-points) and 10 s (450 k-points) on 4 vCPUs (AMD EPYC).", "Our DFT code, r²SCAN single point with band energies, 2 runs (4 atoms, 243 k-points): 5 s (bands at 4 k-points) and 13 s (bands at 173 k-points) on 4 vCPUs (AMD EPYC).", "Our DFT code, HSE06 single point (4 atoms, 196 k-points): 22 s on 16 vCPUs (AMD EPYC).", "Our DFT code, r²SCAN single point with band energies (4 atoms, 240 k-points, bands at 4 k-points): 7 s on 4 vCPUs (AMD EPYC).", "Our DFT code, r²SCAN DFPT Γ-point phonons, permittivity and Born charges with their ground state (4 atoms, 450 k-points, further k-points of its own for the field's response): 26 s on 16 vCPUs (AMD EPYC).", "pydefect, finite-size charge corrections, 10 runs: 2 to 3 s each on 4 vCPUs, summing to 21 s.", "Its runs, timed or not, include those on the perfect crystal, and any on an element, but not those behind its hull of competing phases."]}}